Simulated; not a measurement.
{"formula": "VBO3", "space_group": "R-3c", "property": "the gap in a hybrid made for molecules, with unscreened exchange at long range", "method": {"name": "a long-range corrected hybrid, starting from the crystal as relaxed in r²SCAN+U (U = 1 eV on V)", "program": "dft", "settings": {"hybrid": "LC-wPBE"}, "run_in": "LC-ωPBE", "as_run": ["The DFT code calculated the crystal as relaxed in r²SCAN+U, with no atom moved and in its magnetic order, in LC-ωPBE, which has no exact exchange at short range and 100% at long range, on PBE."], "in_general": "CAM-B3LYP (Yanai et al., 2004) and LC-ωPBE (Vydrov and Scuseria, 2006) lack a crystal's screening. Spin–orbit coupling and zero-point motion are left out. Allowing for those, in our tests CAM-B3LYP's gaps were 1 to 3 eV too wide in semiconductors and main-group oxides, and LC-ωPBE's 4 to 5, reaching 5 and 7 with partly filled d shells. CAM-B3LYP was within about 1 eV in alkali halides and alkaline-earth fluorides. The DFT code gives the levels and the moments. Our own scripts find the band edges, taking levels between the k-mesh's points from a like hybrid of shorter range."}, "notes": ["The DFT code calculated the crystal as relaxed in r²SCAN+U, with no atom moved and in its magnetic order, in LC-ωPBE, which has no exact exchange at short range and 100% at long range, on PBE."], "values": {"band_gap_by_LC-ωPBE_in_eV": 8.85}, "structure": {"cell": {"a": 4.628, "c": 14.55}, "sites": [["V", "6b", 0, 0, 0], ["B", "6a", 0, 0, 0.25], ["O", "18e", 0.2976, 0, 0.25]], "relaxed_in": "r²SCAN+U (U = 1 eV on V)", "starting_structure": "a measured one from the Crystallography Open Database"}, "notes_on_the_results": {"notes": ["Band gap (LC-ωPBE): 8.85 eV, indirect, from a point near k = (0, 0.28, 0.75) to Γ. Both edges belong to the majority spin. The least direct gap within one spin is 8.98 eV, at Γ. r²SCAN+U's own gap is 1.13 eV, and its least direct gap within one spin is 1.21 eV. Here k is in the reciprocal axes of the conventional cell.", "Moments in LC-ωPBE: V 1.59 (1.61 before) μB, with a net moment of 2.00 μB per formula unit."]}, "run_times": {"this_calculation": ["LC-ωPBE single point (10 atoms, 108 k-points, spin-polarised): 52 s on 16 vCPUs (AMD EPYC).", "The DFT code, double-range-separated hybrid single point with band energies (10 atoms, 108 k-points, bands at 3 k-points, spin-polarised): 66 s on 16 vCPUs (AMD EPYC).", "Together these used 31 vCPU-minutes."]}}